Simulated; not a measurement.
{"formula": "Li2UPuN4", "space_group": "I-4m2", "property": "electric field gradients and quadrupole couplings", "method": {"name": "r²SCAN", "program": "dft", "known_error": "In our tests on 74 crystals, none a known magnet or with a U, 83 quadrupole couplings lay typically 10% from the measured ones, but small ones can be far off, and in four salts with nearly degenerate d orbitals Fe's Mössbauer splittings were mostly 1.6 to 3 times too large."}, "notes": ["The gradients are for atoms at rest. Vzz is the tensor's principal value of largest size. A coupling is the size of eQVzz/h, for the isotope's tabulated quadrupole moment Q (Stone, IAEA, INDC(NDS)-0833, 2021). A site's number counts its element's sites in the structure's order.", "Spin–orbit coupling is left out, which can move the gradients at and beside U and Pu. In our tests it moved some heavy elements' by next to nothing, and Bi's in Bi₂Se₃ by over half.", "The gradients are those of the magnetic state, whose order, uneven filling of the orbitals or slight distortion can give a site a gradient or an asymmetry that the structure's symmetry forbids. Where it makes a site's atoms differ, the largest is given. An NQR line leaves out the hyperfine field of that order, which would split it.", "The remaining notes are on the crystal's structure and ground state.", "A partly filled 5f shell has several states in r²SCAN, and a calculation can end in one that is up to 0.1 eV per atom above the lowest, with another gap and another ranking of the magnetic orders. In our tests against measurement, r²SCAN bound U₂N₃ too strongly, by 0.12 to 0.15 eV per atom, though it had UN's formation energy right.", "r²SCAN puts the filled 5f levels of plutonium too high and the empty ones too low, so the real gap may be much wider than r²SCAN's.", "With spin–orbit coupling a gap in r²SCAN is usually too narrow, so it needn't be nearer the real one than the gap without.", "r²SCAN can choose the wrong magnetic order, or give one to a crystal that really has none."], "caution": "Some of these results are doubtful; see the notes after them.", "structure": {"cell": {"a": 4.359, "c": 11.11}, "sites": [["Li", "2a", 0, 0, 0], ["Li", "2c", 0, 0.5, 0.25], ["U", "2b", 0, 0, 0.5], ["Pu", "2d", 0, 0.5, 0.75], ["N", "4e", 0, 0, 0.3033], ["N", "4f", 0, 0.5, 0.5308]], "relaxed_in": "r²SCAN", "starting_structure": "a calculated one from the Alexandria database"}, "values": {"sites": {"Li1": {"Vzz_1e21_V_per_m2": 0.29, "asymmetry": 0.02, "isotope": "7Li", "quadrupole_coupling_size_MHz": 0.283, "highest_NQR_line_MHz": 0.142}, "Li2": {"Vzz_1e21_V_per_m2": 0.177, "asymmetry": 0.0, "isotope": "7Li", "quadrupole_coupling_size_MHz": 0.172, "highest_NQR_line_MHz": 0.086}, "U": {"Vzz_1e21_V_per_m2": null}, "Pu": {"Vzz_1e21_V_per_m2": null}, "N1": {"Vzz_1e21_V_per_m2": 1.65, "asymmetry": 0.79, "Vzz_axis": "at right angles to c", "isotope": "14N", "quadrupole_coupling_size_MHz": 0.814, "highest_NQR_line_MHz": 0.771}, "N2": {"Vzz_1e21_V_per_m2": -1.93, "asymmetry": 0.23, "Vzz_axis": "at right angles to c (towards a neighbouring U)", "isotope": "14N", "quadrupole_coupling_size_MHz": 0.953, "highest_NQR_line_MHz": 0.77}}}, "ground_state": {"method": "r²SCAN", "program": "dft", "energy_above_hull_meV_per_atom": 0, "magnetic_order": "ferromagnetic", "kind_of_order_is_decided_in_this_method": false}, "notes_on_the_results": {"notes": ["In 10²¹ V/m², Vzz comes out as −8.08 (asymmetry 0.05) at U and −4.63 (asymmetry 0.93) at Pu. That isn't given as a value, since the f shell may be partly filled, and this calculation can't be relied on for which of its orbitals are filled.", "By Löwdin's projections, N1's p orbital along the axis of Vzz holds 1.37 electrons, and the two across it 1.34 each on average; N2's p orbital along the axis of Vzz holds 1.31 electrons, and the two across it 1.37 each on average. These counts move charge from anions to cations, so they compare only between sites with like neighbours, and to about 0.03 electron. In our tests an imbalance of under 0.2 electron followed the gradient poorly.", "Where the asymmetry is near 1, Vzz's sign and axis say little.", "The remaining notes are on the crystal's structure and ground state.", "The ground state's moments on plutonium are the spins alone, without the orbital moments that spin–orbit coupling brings. The real moments on plutonium, and their order, may be quite different, or they may vanish.", "The magnetic order is undecided, since an order that lay near or below parallel spins in rougher runs has no final run on this structure.", "A distortion to a lower symmetry strains the crystal by up to 0.2% and shifts atoms by up to 0.02 Å, which is averaged out in the structure that is given."]}, "run_times": {"this_property": ["r²SCAN single point with electric field gradients (16 atoms, 240 k-points, spin-polarised): 1.9 min on 16 vCPUs (Intel Xeon).", "r²SCAN single point (16 atoms, 240 k-points, spin-polarised): 2.5 min on 16 vCPUs (Intel Xeon).", "Together these used 71 vCPU-minutes."]}}